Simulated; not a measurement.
{"formula": "Tl4GeSiS6", "space_group": "P1", "property": "relaxed structure and formation energy", "method": {"name": "r²SCAN+rVV10", "program": "our DFT code"}, "notes": ["A learned potential took the relaxation's first steps, and DFT finished it. No distortion of lower symmetry was looked for, except any that an order of spins or orbitals brings, so the crystal may be unstable against one.", "The values with spin–orbit coupling rest on a further run, with no atom moved. All the others leave it out. In our tests on six compounds, our DFT code and VASP differed by 0.01 eV per atom on average in the coupling's effect on the formation energy.", "The hull is built from a list of measured and predicted phases of these elements, in the same method. Most of those were relaxed by a learned potential and then loosely by DFT, which in a few left the potential's cell as it was.", "Without spin–orbit coupling, which lowers free atoms of Tl, Pb, Bi and Po, the cohesive energy is too high.", "A label such as Tl1 counts that element's sites, in the structure's order.", "Our list of phases has no other structure of this formula, so none was compared.", "The gap in r²SCAN+rVV10 is typically 20 to 30% too narrow, by our tests."], "values": {"formation_energy_eV_per_atom": -0.594, "energy_above_hull_meV_per_atom": 1, "cohesive_energy_eV_per_atom": 3.66, "band_gap_eV": 1.95, "gap_is_direct": false, "least_direct_gap_eV": 2.13, "density_g_per_cm3": 5.89, "volume_Å3_per_atom": 26.11, "magnetic_order": "none", "formation_energy_with_spin_orbit_eV_per_atom": -0.543, "band_gap_with_spin_orbit_eV": 1.85, "least_direct_gap_with_spin_orbit_eV": 2.0, "dimensions_of_bonding": 3, "is_polar": true, "nearest_neighbours_Å": {"Si–S": 2.09, "Ge–S": 2.17, "Tl–S": 2.96}, "neighbours": {"Tl1 and Tl4": "7 S at 2.96 to 3.56 Å", "Tl2": "7 S at 3.03 to 3.61 Å [1 more S at 3.76 Å]", "Tl3": "5 S at 3.04 to 3.42 Å [3 more S at 3.67 to 3.73 Å]", "Ge": "4 S (2 at 2.17, 1 at 2.27 and 1 at 2.28 Å) [GeS₄ tetrahedron, angles 93 to 116°]", "Si": "4 S (2 at 2.09 and 2 at 2.18 Å) [SiS₄ tetrahedron, angles 98 to 115°]", "S1": "1 Si at 2.09 Å and 5 Tl at 3.08 to 3.50 Å", "S2": "1 Si at 2.18 Å, 1 Ge at 2.27 Å (Si–S–Ge 85°) and 5 Tl at 3.41 to 3.67 Å", "S3": "1 Ge at 2.17 Å and 5 Tl at 3.16 to 3.47 Å", "S4": "1 Si at 2.18 Å, 1 Ge at 2.28 Å (Si–S–Ge 85°) and 4 Tl at 3.42 to 3.59 Å", "S5": "1 Si at 2.09 Å and 4 Tl at 2.96 to 3.27 Å", "S6": "1 Ge at 2.17 Å and 4 Tl at 3.01 to 3.26 Å"}, "shortest_distances_of_other_pairs_Å": {"Ge–Si": 3.0, "Tl–Si": 3.57, "Tl–Ge": 3.61, "Tl–Tl": 3.87}, "lowest_mixture_of_other_formulas": [{"formula": "Tl2GeS3", "space_group": "P-1", "share_of_atoms": 0.5, "formation_energy_eV_per_atom": -0.497, "structure_is_from": "the Materials Project"}, {"formula": "Tl2SiS3", "space_group": "P-1", "share_of_atoms": 0.5, "formation_energy_eV_per_atom": -0.691, "structure_is_from": "the Materials Project"}], "energy_above_that_mixture_meV_per_atom": 1}, "structure": {"cell": {"a": 6.689, "b": 6.597, "c": 8.36, "alpha": 90.88, "beta": 68.49, "gamma": 68.04}, "sites": [["Tl", "1a", 0, 0, 0], ["Tl", "1a", 0.1413, 0.2563, 0.4384], ["Tl", "1a", 0.3661, 0.3743, 0.7804], ["Tl", "1a", 0.5122, 0.6236, 0.2226], ["Ge", "1a", 0.6856, 0.7692, 0.7929], ["Si", "1a", 0.8235, 0.8628, 0.4272], ["S", "1a", 0.0008, 0.6156, 0.2054], ["S", "1a", 0.0136, 0.7948, 0.5977], ["S", "1a", 0.4978, 0.0274, 0.0225], ["S", "1a", 0.5009, 0.8434, 0.606], ["S", "1a", 0.7493, 0.1873, 0.3782], ["S", "1a", 0.7667, 0.4302, 0.8387]], "relaxed_in": "r²SCAN+rVV10", "before_relaxation": {"source": "a calculated one from the Open Quantum Materials Database", "space_group": "P1", "cell": {"a": 6.826, "b": 6.923, "c": 8.52, "alpha": 89.24, "beta": 68, "gamma": 66.98}, "sites": [["Tl", "1a", 0, 0, 0], ["Tl", "1a", 0.14, 0.2635, 0.4326], ["Tl", "1a", 0.3949, 0.3666, 0.7758], ["Tl", "1a", 0.5355, 0.629, 0.2169], ["Ge", "1a", 0.6989, 0.7675, 0.786], ["Si", "1a", 0.8369, 0.8641, 0.4253], ["S", "1a", 0.0127, 0.629, 0.2075], ["S", "1a", 0.0276, 0.7892, 0.5915], ["S", "1a", 0.5136, 0.0154, 0.0103], ["S", "1a", 0.5149, 0.8487, 0.6011], ["S", "1a", 0.7619, 0.1785, 0.3739], ["S", "1a", 0.7803, 0.4397, 0.8356]]}}, "notes_on_the_results": {"notes": ["Through its 5 to 7 S, each Tl shares faces with 0 to 2 Tl, edges with 5 to 7 Tl, 1 to 2 Ge and 1 to 2 Si, and corners with 7 Tl, 1 to 3 Ge and 1 to 2 Si. Through its 4 S, Ge shares edges with 5 Tl and 1 Si, and corners with 7 Tl. Through its 4 S, Si shares edges with 6 Tl and 1 Ge, and corners with 5 Tl.", "The formation energy is relative to hcp Tl, diamond Ge, diamond Si and orthorhombic S₈.", "No moments survive from a start with parallel spins.", "The band gap is indirect, from a point near k = (0.58, 0.33, 0) to a point near k = (−0.03, 0.2, 0.42). The least direct gap lies at the zone-boundary point k = (0.5, 0.5, 0). Here k is in the reciprocal axes of the conventional cell."], "on_the_method": {"known_error": "On compounds with a large volume per atom in our tests, it missed measured formation enthalpies by 0.06 eV per atom and volumes by 1.7% on average. Its competing phases and elements may have used any of our builds. Put on one zero, their energies agreed within 0.13 meV per atom in nine of ten, but about one magnetic run in fifty ended in another state."}}, "run_times": {"relaxation_and_ground_state": ["The learned potential PET-MAD, first guess at the structure, which DFT may not use (12 atoms): 12 s on 4 vCPUs (AMD EPYC).", "Our DFT code, r²SCAN+rVV10 single point (12 atoms, 36 k-points, spin-polarised): 15 s on 16 vCPUs (Intel Xeon).", "Our DFT code, r²SCAN+rVV10 single point (12 atoms, 3×3×3 k-mesh): 9 s on 4 vCPUs (Intel Xeon).", "Our DFT code, r²SCAN+rVV10 relaxation, 2 runs (12 atoms): 16 s (120 k-points, 2 steps) and 38 s (36 k-points, 10 steps) on 16 vCPUs (Intel Xeon).", "Our DFT code, r²SCAN+rVV10 single point with band energies, 3 runs (12 atoms, 36 k-points): from 5 s (bands at 15 k-points) to 9 s (bands at 38 k-points) on 16 vCPUs, summing to 23 s.", "Our DFT code, r²SCAN+rVV10+SOC single point with band energies (12 atoms, 3×3×3 k-mesh, bands at 13 k-points): 20 s on 16 vCPUs (Intel Xeon).", "Together these used 31 vCPU-minutes."]}}